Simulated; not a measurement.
{"formula": "AgSbS2", "space_group": "C2/c", "property": "point defect", "of": {"defect": "interstitial S"}, "method": {"name": "HSE06 supercell at one k-point, with the atoms held where r²SCAN left them after a search in PBEsol, and corrected for its size", "program": "VASP 6.6.1, with our DFT code for the band gap and the permittivities, and pydefect 0.10.1 for the correction", "known_error": "This sort of defect wasn't checked systematically, but donors' levels deeper than 0.1 eV were 0.3 eV from measured ones on average, and anion vacancies' 0.5 eV."}, "notes": ["Charges from +2 to −2 were calculated, in a supercell of 80 atoms whose images lie 12.8 Å apart. There, at one mean-value k-point, away from Γ, VASP relaxed 17 defect structures with PBEsol, and then, with r²SCAN, the best at each charge that the defect held. A relaxation stops, often at its first step in the second functional, once it is predicted to gain under 4 meV more in the first or 8 meV in the second, and that gain is counted. One that runs out of steps may have up to 50 meV left. The size correction (after Kumagai and Oba) uses a static permittivity of 11 to 21 by axis.", "Only its likeliest places were calculated, so a lower one may have been missed. Only the nearest neighbours are listed, so longer bonds may be left out.", "The remaining notes are on the crystal's structure and ground state.", "r²SCAN puts Cu's and Ag's filled d levels too high, so such a compound's gap is typically 0.6 to 1.1 eV too narrow, and can close."], "caution": "Some of these results are doubtful; see the notes after them.", "values": {"host_band_gap_eV": 2.12, "stable_charges": [2, 0, -2], "further_charges_may_be_stable": true, "transition_levels": [{"charges": "+2/0", "above_valence_band_eV": 0.24, "below_conduction_band_eV": 1.88}, {"charges": "0/-2", "above_valence_band_eV": 1.6, "below_conduction_band_eV": 0.52}]}, "structure": {"cell": {"a": 12.796, "b": 4.627, "c": 13.274, "beta": 98.65}, "sites": [["Ag", "4a", 0, 0, 0], ["Ag", "4e", 0, 0.4918, 0.25], ["Sb", "8f", 0.2451, 0.0244, 0.8722], ["S", "8f", 0.1087, 0.3075, 0.4142], ["S", "8f", 0.1439, 0.1522, 0.699]], "relaxed_in": "r²SCAN", "starting_structure": "a measured one from the Crystallography Open Database"}, "ground_state": {"method": "r²SCAN", "program": "our DFT code", "energy_above_hull_meV_per_atom": 0, "magnetic_order": "none"}, "notes_on_the_results": {"notes": ["VASP then ran HSE06 on six of the defect's structures and on the perfect cell, with the atoms held. Those are the states that were stable in r²SCAN or might become so, and the hybrid hasn't tested any other charge. The valence-band top is the perfect cell's highest level, moved by r²SCAN's step from its k-point to the true top, and the gap of 2.1 eV is HSE06's by our DFT code. These values leave out spin–orbit coupling, which narrows the ground state's gap by 0.03 eV.", "As the Fermi level rises through the gap, the defect's charge goes from +2 to 0, then −2. (+2/0) lies 0.24 eV above the valence-band top and 1.88 eV below the conduction-band bottom. It takes more than one electron at once, but there the charge +1 lies 0.08 eV higher, so near that a negative U isn't shown. (0/−2) lies 1.60 eV above the valence-band top and 0.52 eV below the conduction-band bottom. It takes more than one electron at once (negative U), and there the charge −1 lies 0.34 eV higher.", "Counting from the valence-band top, the study from r²SCAN's energies, in the same gap, has (+2/0) at 0.43 eV; (0/−2) at 1.53 eV.", "At a charge of −2, it has 2 Sb at 2.46 to 2.50 Å and 1 Ag at 2.76 Å, and one S atom has moved 1.2 Å away from it. At a charge of 0, it has 1 S at 2.08 Å and 1 Sb at 2.47 Å, and one Ag atom has moved 1.1 Å off its site. At a charge of +2, it has 1 S at 2.01 Å.", "At a charge of −2 at least one starting structure didn't settle, or rearranged the whole cell, and is left out. That near the valence-band top, and at so high a charge, (+2/0) may not lie in the gap at all, given the error of the correction for the cell's size.", "The remaining notes are on the crystal's structure and ground state.", "Learned potentials relaxed some other structures of this formula and put them higher, and DFT didn't calculate them, so one may still be lower."]}, "run_times": {"this_property": ["Our DFT code, r²SCAN single point (16 atoms, 30 k-points): 12 s on 4 vCPUs (AMD EPYC).", "Our DFT code, HSE06 single point with band energies (16 atoms, 30 k-points, bands at 4 k-points): 2.3 min on 16 vCPUs (AMD EPYC).", "Our DFT code, r²SCAN single point with band energies (16 atoms, 60 k-points, bands at 4 k-points): 20 s on 4 vCPUs (AMD EPYC).", "Our DFT code, r²SCAN DFPT Γ-point phonons, permittivity and Born charges with their ground state (16 atoms, 40 k-points, further k-points of its own for the field's response): 3.3 min on 16 vCPUs (AMD EPYC).", "pydefect, finite-size charge corrections, 27 runs: 2 to 4 s each on 4 vCPUs, summing to 68 s.", "Its runs, timed or not, include those on the perfect crystal, and the semilocal search for the defect's structures."]}}